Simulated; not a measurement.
{"title": "First ligand exchange, on hydroxylated monoclinic HfO₂(-111), with 2.3 terminal OH and 2.3 bridging OH per nm²: Si(nPr)Cl₃ binds at O–H and loses Cl as HCl", "sort": "first ligand exchange", "process": "Steps of this sort occur in an inhibitor's adsorption for area-selective deposition. These molecules and this surface are one of many combinations that were calculated for comparison, and need not be a working process.", "equation": "O–H* + Si(nPr)Cl₃ → O–Si(nPr)Cl₂* + HCl", "notation": "A star marks what is bound to the surface. nPr is propyl.", "surface": "hydroxylated monoclinic HfO₂(-111), with 2.3 terminal OH and 2.3 bridging OH per nm²", "molecules": ["Si(nPr)Cl₃, trichloro(propyl)silane", "HCl, hydrogen chloride"], "series": [{"series": "on several surfaces: Si(nPr)Cl₃ binds at X–H and loses Cl as HCl", "what_changes": "the surface", "here": "hydroxylated monoclinic HfO₂(-111), with 2.3 terminal OH and 2.3 bridging OH per nm²"}, {"series": "on hydroxylated monoclinic HfO₂(-111), with 2.3 terminal OH and 2.3 bridging OH per nm²: Si(nPr)L₃ binds at O–H and loses L as HL", "what_changes": "the ligand L", "here": "Cl"}, {"series": "on hydroxylated monoclinic HfO₂(-111), with 2.3 terminal OH and 2.3 bridging OH per nm²: a precursor of Si binds at O–H and loses Cl as HCl", "what_changes": "the rest of the precursor", "here": "Si(nPr)Cl₃"}], "method": {"slab": "The slab was cut from the bulk crystal, with 3 trilayers, of which the lowest is held. Water was split on it, at places that were sought with the learned potential PET-MAD and ranked in r²SCAN+rVV10. Its back has the same ending, which is held too. The cell has r²SCAN+rVV10's own lattice constants. A terminal OH can lean over to bridge two Hf at almost no change of energy, so an adsorbate can move it. On the like face of ZrO₂ every OH is bridging. For this record DFT relaxed all but the 45 held atoms of the slab's 126 (Hf₃₆H₁₂O₇₈), in a periodic cell of 11.87 by 12.09 Å at 114° (1.31 nm²) that is 30 Å high.", "dft": "Plane-wave PAW DFT in our DFT code, with a cutoff of 540 eV (around which the plane waves fade out), the Γ point alone, Gaussian smearing of 0.01 eV and a dipole correction. Each gas is one molecule in a box, at the same cutoff. Structures were converged on r²SCAN+rVV10's own forces, to 0.03 eV/Å unless a doubt says otherwise, by our optimiser, in which a learned potential only chooses the next point. Each energy is then a single point with a search for lower electronic states, magnetic ones included. The values in HSE06-D3(BJ), rev-vdW-DF2, RPBE and ωB97M-V are such single points on r²SCAN+rVV10's structures, and not those methods' own minima or saddles. RPBE has no dispersion term, so can put a state that dispersion binds, as it does a large adsorbed molecule, far too high.", "search": "Paths were searched with the potential PET-MAD (PET-MAD-S 1.6, learned from r²SCAN without spin), with D3(BJ) added. From 16 choices of reacting atoms it relaxed 224 poses with the bonds half made, tried to climb from 33 of them to saddles, and drove the bonds from 20 other starts, and found 14 paths, repeats included. The choices were of these sorts: at an OH bonded to one Hf, with that group's own hydrogen; at an OH bonded to two Hf, with that group's own hydrogen; at an OH bonded to two Hf, with the proton of a neighbour, an OH bonded to one Hf; at an OH bonded to one Hf, with the proton of a neighbour, an OH bonded to two Hf; at an O atom bonded to three Hf, with the proton of a neighbour, an OH bonded to two Hf; at an O atom bonded to three Hf, with the proton of a neighbour, an OH bonded to one Hf. A second learned potential made 184 further searches for saddles and relaxed 200 poses of the adsorbed gas. The path that is given began as the second potential's proposal. 9 of the lowest paths were then tried in DFT. Each saddle has a negative curvature in DFT, and was followed down on both sides. A lower path, or another reaction altogether, may exist. Any barrier between the gas and the path's start wasn't searched for in DFT.", "zero_point_terms": "They are harmonic, from the vibrations of 14 atoms at and around the reacting bonds, with all the others held. Each is for r²SCAN+rVV10's own states, and needn't suit a method whose value is between others. None is given for a value whose free molecule isn't wholly among those atoms.", "warnings": "The optimiser's points go through the program's interface for dynamics, which can warn of a trajectory's energy whenever the search jumps to an unrelated structure. A real change of electronic state at a given structure shows against its single point, and is then listed as a doubt."}, "known_errors": ["This sort of step missed our check against measurements. Against 4 measured apparent activation energies, of silanes with silica's OH and of water with Al–CH₃, with zero-point terms added, r²SCAN+rVV10 was off by 0.27 eV on average (31% of their mean size), and too low in 2. On the same structures the error was 0.26 eV (30%) in HSE06-D3(BJ), 0.28 eV (33%) in rev-vdW-DF2, 0.48 eV (56%) in RPBE. Of 5 differences over 0.3 eV between those cases, r²SCAN+rVV10 had the right sign in 3, and was off by 0.45 eV (55%) on average. One reference was measured in supercritical CO₂, and one is our slope through two measured rates. No barrier of a metal precursor, or on a nitride, was checked. As a rough test of energies, one molecule's ligand exchanges in r²SCAN+rVV10 released this share of a whole cycle's measured heat, which includes the film's condensation: 72% for Al₂O₃.", "In 97 random steps of this kind, searched with one potential, a second search with twice the tries found a path more than 0.1 eV lower, or one with no barrier, in 16, where barriers averaged 0.9 eV. Three slower ones hadn't ended, and neither search can find a mechanism that wasn't among its routes.", "On our structures, mostly of non-metals, VASP's single points repeated 133 of r²SCAN+rVV10's barriers to 0.008 eV on average (1% of their mean size), and 159 reaction energies to 0.012 eV (1%). A finer k-mesh moved such values by under 0.01 eV on average (under 1%), and by 0.17 eV at most.", "Energies are electronic ones, extrapolated to no smearing, with no zero-point, thermal or entropy terms and no spin–orbit coupling. They hold for this slab and coverage, and the slab's size wasn't varied for this case."], "reacting_bonds": {"site_and_mechanism": "at an OH bonded to one Hf, with the proton of a neighbour, an OH bonded to two Hf", "bonds_to_form": ["H118–Cl138", "Si127–O121"], "bonds_to_break": ["O115–H118", "Si127–Cl138"], "pairs_that_the_search_drew_together": ["H124–O115"], "bonds_free_to_break_or_stay": ["O121–H124"]}, "outcome": "Three saddles were found on the path. The path's largest rise is from intermediate 3 to the products apart.", "values": [{"quantity": "barrier"}, {"quantity": "saddle's energy from the gas"}, {"quantity": "reverse barrier, out of an earlier well"}, {"quantity": "largest rise", "definition": "Each method's own largest rise from one state to a later one, between the reactants and the products, among the states that it calculated. In r²SCAN+rVV10 it's from intermediate 3 to the products apart.", "eV": {"r²SCAN+rVV10": 0.89, "HSE06-D3(BJ)": 0.89, "rev-vdW-DF2": 0.75, "RPBE": 1.3, "ωB97M-V": 0.82}, "agreement": "The slab's 4 methods with dispersion span 0.14 eV, or 16% of r²SCAN+rVV10's value.", "zero_point_term_to_add_eV": {"r²SCAN+rVV10": -0.16}}, {"quantity": "adsorption energy", "definition": "The energy of intermediate 1 less that of the reactants apart. It's negative where the gas binds. In that state O121–Si127 formed already, though none of the step's bonds has parted. But that state lies past the path's highest saddle, so it isn't the one in which the gas first binds. Only places near the reacting sites were searched.", "eV": {"r²SCAN+rVV10": -1.41, "HSE06-D3(BJ)": -1.59, "rev-vdW-DF2": -1.13, "RPBE": 0.26, "ωB97M-V": -1.51}, "agreement": "The slab's 4 methods with dispersion agree on the sign, and span 0.46 eV, or 33% of r²SCAN+rVV10's value. RPBE, without dispersion, has the opposite sign to r²SCAN+rVV10."}, {"quantity": "reaction energy", "definition": "The energy of the products apart less that of the reactants apart. It's negative where the step releases energy. The surface after was relaxed from this path's end, and may not be in its lowest form.", "eV": {"r²SCAN+rVV10": -1.01, "HSE06-D3(BJ)": -1.21, "rev-vdW-DF2": -0.85, "RPBE": -0.04, "ωB97M-V": -1.13}, "agreement": "The slab's 4 methods with dispersion agree on the sign, and span 0.36 eV, or 36% of r²SCAN+rVV10's value. RPBE, without dispersion, has the same sign as r²SCAN+rVV10."}, {"quantity": "reaction energy to the lowest product found", "definition": "The same equation's energy, to the lowest product of a separate search over sites and conformers, which a learned potential proposed and DFT relaxed. No path to that product was calculated. This case's series take this value. Its route or site, before it relaxed: at an O atom bonded to three Hf, with the proton of a neighbour, an OH bonded to one Hf. It's the lower of the two in r²SCAN+rVV10, but in RPBE the product of the plain reaction energy lies lower.", "eV": {"r²SCAN+rVV10": -1.18, "HSE06-D3(BJ)": -1.37, "rev-vdW-DF2": -0.9, "RPBE": 0.28, "ωB97M-V": -1.23}, "agreement": "The slab's 4 methods with dispersion agree on the sign, and span 0.47 eV, or 40% of r²SCAN+rVV10's value. RPBE, without dispersion, has the opposite sign to r²SCAN+rVV10."}, {"quantity": "reaction energy before anything leaves", "definition": "The energy of the path's end less that of the reactants apart.", "eV": {"r²SCAN+rVV10": -1.69, "HSE06-D3(BJ)": -1.86, "rev-vdW-DF2": -1.43, "RPBE": -0.02, "ωB97M-V": -1.75}, "agreement": "The slab's 4 methods with dispersion agree on the sign, and span 0.43 eV, or 25% of r²SCAN+rVV10's value."}, {"quantity": "desorption energy of what leaves", "definition": "The energy of the products apart less that of the path's end. It includes the surface's relaxation afterwards, and no barrier to it was searched for.", "eV": {"r²SCAN+rVV10": 0.68, "HSE06-D3(BJ)": 0.66, "rev-vdW-DF2": 0.58, "RPBE": -0.02, "ωB97M-V": 0.62}, "agreement": "The slab's 4 methods with dispersion agree on the sign, and span 0.10 eV, or 15% of r²SCAN+rVV10's value.", "zero_point_term_to_add_eV": {"r²SCAN+rVV10": -0.07}}], "notes": ["Where two minima follow each other on the path, the saddle between them wasn't located. They can differ in conformation or in bonding.", "DFT's first path began with a bond already parted or formed, and the way there raised its top to +0.00 eV from the reactants apart in r²SCAN+rVV10. It then tried the proposed paths that start whole and whose saddles lay below that. That gave a path whose saddles and end reach -0.62 eV, and whose last energy, with any further reactions, is -1.00 eV. It was less sound or not clearly better, so this record gives the first. The first's last energy is -1.01 eV."], "states": {"about": "All of these are r²SCAN+rVV10's, unless a key names another method. An atom's number is its place in the cell, and a bonded neighbour is any atom within about 1.3 times the sum of the covalent radii, which at a saddle can be a mere contact. Energies count from the surface before the step, with any arriving gas far away. An imaginary wavenumber is from DFT's curvature along a direction that the optimiser's model gave, so its size is a lower limit. Stiff vibrations are the harmonic ones above 1300 cm⁻¹, of the atoms around the reacting bonds alone. A slab's gap and edges are those of the whole thin slab at its k-points, surface states and underside included, so they aren't the material's own. Where a molecule has no bound empty level, its LUMO is a state of its box. The dipole is the whole cell's, and is positive where its positive end is on top.", "in_order": [{"state": "the surface before the step", "is": "a minimum", "lengths_Å": {"O115–H118": 0.99, "H124–O115": 3.28, "O121–H124": 0.96}, "stiff_vibrations_per_cm": [3172, 3842], "bonded_neighbours_Å": {"O115": "H118 0.99, Hf108 2.12, Hf92 2.17", "H118": "O115 0.99", "O121": "H124 0.96, Hf97 2.03", "H124": "O121 0.96"}, "bader_charges_e": {"O115": -1.32, "H118": 0.63, "O121": -1.25, "H124": 0.57}, "gap_eV": {"r²SCAN+rVV10": 4.86, "HSE06-D3(BJ)": 5.98}, "band_edges_from_the_vacuum_eV": {"r²SCAN+rVV10": {"highest_filled": -7.01, "lowest_empty": -2.15}, "HSE06-D3(BJ)": {"highest_filled": -7.74, "lowest_empty": -1.76}}, "dipole_e_Å": 0.01}, {"state": "the arriving gas", "is": "a molecule of SiC₃H₇Cl₃", "lengths_Å": {"Si127–Cl138": 2.04}, "stiff_vibrations_per_cm": [1429, 3012, 3055], "bonded_neighbours_Å": {"Si127": "C130 1.85, Cl138 2.04, Cl140 2.04, Cl139 2.04", "Cl138": "Si127 2.04"}, "bader_charges_e": {"Si127": 2.98, "Cl138": -0.78}, "homo_lumo_gap_eV": {"r²SCAN+rVV10": 7.27, "HSE06-D3(BJ)": 7.79}}, {"state": "the path's start", "is": "a minimum", "energy_eV": -0.47, "lengths_Å": {"H118–Cl138": 2.43, "Si127–O121": 4.33, "O115–H118": 0.96, "Si127–Cl138": 2.06, "H124–O115": 4.78, "O121–H124": 0.96}, "stiff_vibrations_per_cm": [1430, 3006, 3055, 3811, 3822], "bonded_neighbours_Å": {"O115": "H118 0.96, Hf92 2.15, Hf108 2.17", "H118": "O115 0.96", "O121": "H124 0.96, Hf97 2.20, Hf107 2.37", "H124": "O121 0.96", "Si127": "C130 1.84, Cl139 2.05, Cl140 2.05, Cl138 2.06", "Cl138": "Si127 2.06"}, "bader_charges_e": {"O115": -1.28, "H118": 0.58, "O121": -1.28, "H124": 0.56, "Si127": 2.96, "Cl138": -0.77, "sum over the atoms from the gas": 0.03}, "gap_eV": {"r²SCAN+rVV10": 4.49, "HSE06-D3(BJ)": 5.44}, "dipole_e_Å": 0.93, "other_bonds_since_the_reactants": "Hf101–Cl140 and Hf107–O121 formed"}, {"state": "saddle 1", "is": "a saddle", "energy_eV": 0.0, "lengths_Å": {"H118–Cl138": 2.21, "Si127–O121": 2.75, "O115–H118": 0.96, "Si127–Cl138": 2.1, "H124–O115": 4.22, "O121–H124": 0.96}, "angles_deg": {"O115–H118–Cl138": 172, "Si127–Cl138–H118": 95, "Cl138–Si127–O121": 71, "H124–O121–Si127": 101}, "imaginary_wavenumber_per_cm": 140, "stiff_vibrations_per_cm": [1436, 3016, 3069, 3723, 3804], "bonded_neighbours_Å": {"O115": "H118 0.96, Hf92 2.14, Hf108 2.14", "H118": "O115 0.96", "O121": "H124 0.96, Hf97 2.06", "H124": "O121 0.96", "Si127": "C130 1.85, Cl139 2.07, Cl138 2.10, Cl140 2.10", "Cl138": "Si127 2.10"}, "bader_charges_e": {"O115": -1.31, "H118": 0.6, "O121": -1.25, "H124": 0.56, "Si127": 2.92, "Cl138": -0.76}, "gap_eV": {"r²SCAN+rVV10": 4.18, "HSE06-D3(BJ)": 5.17}, "dipole_e_Å": 0.49, "other_bonds_since_the_reactants": "Hf101–Cl140 formed"}, {"state": "intermediate 1", "is": "a minimum", "energy_eV": -1.41, "lengths_Å": {"H118–Cl138": 2.23, "Si127–O121": 1.71, "O115–H118": 0.97, "Si127–Cl138": 2.24, "H124–O115": 3.51, "O121–H124": 0.98}, "stiff_vibrations_per_cm": [1447, 3041, 3093, 3588, 3632], "bonded_neighbours_Å": {"O115": "H118 0.97, Hf92 2.08, Hf108 2.15", "H118": "O115 0.97", "O121": "H124 0.98, Si127 1.71, Hf97 2.30", "H124": "O121 0.98", "Si127": "O121 1.71, C130 1.86, Cl139 2.14, Cl138 2.24, Cl140 2.32", "Cl138": "Si127 2.24"}, "bader_charges_e": {"O115": -1.32, "H118": 0.62, "O121": -1.45, "H124": 0.63, "Si127": 2.98, "Cl138": -0.77}, "gap_eV": {"r²SCAN+rVV10": 4.86, "HSE06-D3(BJ)": 5.97}, "dipole_e_Å": 0.01, "other_bonds_since_the_reactants": "Hf101–Cl140 and Hf108–Cl139 formed"}, {"state": "saddle 2", "is": "a saddle", "energy_eV": -1.22, "lengths_Å": {"H118–Cl138": 2.12, "Si127–O121": 1.67, "O115–H118": 0.98, "Si127–Cl138": 2.83, "H124–O115": 3.21, "O121–H124": 1.01}, "angles_deg": {"O115–H118–Cl138": 165, "Si127–Cl138–H118": 76, "Cl138–Si127–O121": 71, "H124–O121–Si127": 102}, "imaginary_wavenumber_per_cm": 116, "stiff_vibrations_per_cm": [1432, 2948, 3024, 3095, 3342], "bonded_neighbours_Å": {"O115": "H118 0.98, Hf92 2.08, Hf108 2.14", "H118": "O115 0.98", "O121": "H124 1.01, Si127 1.67, Hf97 2.29", "H124": "O121 1.01", "Si127": "O121 1.67, C130 1.84, Cl139 2.09, Cl140 2.13", "Cl138": "none"}, "bader_charges_e": {"O115": -1.32, "H118": 0.62, "O121": -1.49, "H124": 0.63, "Si127": 3.0, "Cl138": -0.73}, "gap_eV": {"r²SCAN+rVV10": 4.61, "HSE06-D3(BJ)": 5.6}, "dipole_e_Å": -0.04, "other_bonds_since_the_reactants": "Hf101–Cl140 and Hf108–Cl139 formed"}, {"state": "intermediate 2", "is": "a minimum", "energy_eV": -1.83, "lengths_Å": {"H118–Cl138": 3.48, "Si127–O121": 1.65, "O115–H118": 0.96, "Si127–Cl138": 3.81, "H124–O115": 3.41, "O121–H124": 1.03}}, {"state": "intermediate 3", "is": "a minimum", "energy_eV": -1.91, "lengths_Å": {"H118–Cl138": 2.1, "Si127–O121": 1.57, "O115–H118": 1.01, "Si127–Cl138": 6.54, "H124–O115": 0.98, "O121–H124": 3.39}, "stiff_vibrations_per_cm": [1428, 1610, 2884, 3005, 3055, 3485], "bonded_neighbours_Å": {"O115": "H124 0.98, H118 1.01, Hf108 2.34, Hf92 2.51", "H118": "O115 1.01", "O121": "Si127 1.57, Hf97 2.05", "H124": "O115 0.98", "Si127": "O121 1.57, C130 1.84, Cl139 2.10, Cl140 2.12", "Cl138": "Hf102 2.59"}, "bader_charges_e": {"O115": -1.29, "H118": 0.64, "O121": -1.54, "H124": 0.63, "Si127": 3.05, "Cl138": -0.73}, "gap_eV": {"r²SCAN+rVV10": 4.4, "HSE06-D3(BJ)": 5.46}, "dipole_e_Å": -0.04, "other_bonds_since_the_reactants": "Hf101–Cl140 and Hf102–Cl138 formed"}, {"state": "saddle 3", "is": "a saddle", "energy_eV": -1.69, "lengths_Å": {"H118–Cl138": 1.43, "Si127–O121": 1.58, "O115–H118": 1.45, "Si127–Cl138": 6.33, "H124–O115": 0.97, "O121–H124": 3.25}, "angles_deg": {"O115–H118–Cl138": 177, "Si127–Cl138–H118": 33, "Cl138–Si127–O121": 90, "H124–O121–Si127": 83}, "imaginary_wavenumber_per_cm": 172, "stiff_vibrations_per_cm": [1430, 3007, 3056, 3656], "bonded_neighbours_Å": {"O115": "H124 0.97, Hf108 2.24, Hf92 2.32", "H118": "Cl138 1.43", "O121": "Si127 1.58, Hf97 2.04", "H124": "O115 0.97", "Si127": "O121 1.58, C130 1.84, Cl139 2.08, Cl140 2.12", "Cl138": "H118 1.43, Hf102 2.89"}, "bader_charges_e": {"O115": -1.28, "H118": 0.48, "O121": -1.54, "H124": 0.6, "Si127": 3.06, "Cl138": -0.54}, "gap_eV": {"r²SCAN+rVV10": 4.77, "HSE06-D3(BJ)": 5.92}, "dipole_e_Å": 0.03, "other_bonds_since_the_reactants": "Hf101–Cl140 and Hf102–Cl138 formed"}, {"state": "the path's end", "is": "a minimum", "energy_eV": -1.69, "lengths_Å": {"H118–Cl138": 1.35, "Si127–O121": 1.58, "O115–H118": 1.72, "Si127–Cl138": 6.38, "H124–O115": 0.97, "O121–H124": 3.14}, "stiff_vibrations_per_cm": [1430, 2112, 3005, 3056, 3697], "bonded_neighbours_Å": {"O115": "H124 0.97, Hf108 2.21, Hf92 2.26", "H118": "Cl138 1.35", "O121": "Si127 1.58, Hf97 2.04", "H124": "O115 0.97", "Si127": "O121 1.58, C130 1.84, Cl139 2.08, Cl140 2.12", "Cl138": "H118 1.35, Hf102 2.98"}, "bader_charges_e": {"O115": -1.29, "H118": 0.42, "O121": -1.54, "H124": 0.6, "Si127": 3.06, "Cl138": -0.45}, "gap_eV": {"r²SCAN+rVV10": 4.82, "HSE06-D3(BJ)": 5.96}, "dipole_e_Å": 0.07, "other_bonds_since_the_reactants": "Hf101–Cl140 and Hf102–Cl138 formed"}, {"state": "the surface after the step", "is": "a minimum", "lengths_Å": {"Si127–O121": 1.58, "H124–O115": 0.96, "O121–H124": 2.99}, "stiff_vibrations_per_cm": [1430, 3002, 3055, 3766], "bonded_neighbours_Å": {"O115": "H124 0.96, Hf108 2.14, Hf92 2.16", "O121": "Si127 1.58, Hf97 2.04", "H124": "O115 0.96", "Si127": "O121 1.58, C130 1.84, Cl139 2.07, Cl140 2.12"}, "bader_charges_e": {"O115": -1.31, "O121": -1.54, "H124": 0.6, "Si127": 3.06}, "gap_eV": {"r²SCAN+rVV10": 4.85, "HSE06-D3(BJ)": 5.97}, "band_edges_from_the_vacuum_eV": {"r²SCAN+rVV10": {"highest_filled": -6.82, "lowest_empty": -1.98}, "HSE06-D3(BJ)": {"highest_filled": -7.56, "lowest_empty": -1.59}}, "dipole_e_Å": 0.15, "other_bonds_since_the_reactants": "Hf101–Cl140 formed"}, {"state": "the leaving gas", "is": "a molecule of HCl", "lengths_Å": {"H118–Cl138": 1.28}, "stiff_vibrations_per_cm": [2971], "bonded_neighbours_Å": {"H118": "Cl138 1.28", "Cl138": "H118 1.28"}, "bader_charges_e": {"H118": 0.29, "Cl138": -0.29}, "homo_lumo_gap_eV": {"r²SCAN+rVV10": 7.77, "HSE06-D3(BJ)": 8.29}}]}, "structures": {"about": "Positions in Å of the reacting groups and the atoms that hold them, with the vacuum along +z. The slab is periodic in its plane, so two bonded atoms may be printed a cell apart. The minima and saddles are r²SCAN+rVV10's.", "the path's start": "Hf92 7.77 5.36 14.48; Hf97 8.34 9.38 14.72; Hf101 5.18 10.59 14.85; Hf102 4.52 3.24 14.78; Hf107 11.17 10.85 15.17; Hf108 5.02 7.17 15.09; O115 6.68 6.23 16.12; H118 7.19 6.77 16.73; O121 9.15 10.59 16.37; H124 9.28 10.10 17.18; Si127 5.97 9.03 18.87; C128 6.52 10.58 22.75; C129 6.78 10.32 21.27; C130 5.76 9.35 20.67; H131 6.57 9.65 23.32; H132 5.53 11.02 22.90; H133 7.26 11.27 23.16; H134 6.76 11.27 20.72; H135 7.79 9.92 21.13; H136 4.74 9.73 20.81; H137 5.80 8.38 21.18; Cl138 7.85 8.28 18.52; Cl139 4.61 7.64 18.24; Cl140 5.77 10.79 17.84", "saddle 2": "Hf92 7.75 5.34 14.47; Hf97 8.25 9.33 14.70; Hf101 5.14 10.58 14.87; Hf102 4.50 3.21 14.81; Hf107 11.27 10.83 15.05; Hf108 5.02 7.14 15.13; O115 6.75 6.26 16.04; H118 7.22 6.39 16.89; O121 8.01 9.23 16.97; H124 8.67 8.52 17.27; Si127 6.86 9.17 18.18; C128 9.17 10.76 21.29; C129 8.74 10.36 19.88; C130 7.42 9.58 19.89; H131 9.31 9.87 21.91; H132 8.42 11.39 21.77; H133 10.12 11.31 21.27; H134 8.64 11.26 19.26; H135 9.52 9.75 19.42; H136 6.63 10.17 20.36; H137 7.53 8.65 20.46; Cl138 8.59 6.94 18.41; Cl139 5.30 7.78 18.12; Cl140 5.76 10.89 17.61", "saddle 3": "Hf92 7.78 5.35 14.45; Hf97 8.29 9.34 14.79; Hf101 5.16 10.59 14.88; Hf102 4.49 3.22 14.88; Hf107 11.28 10.84 15.06; Hf108 4.96 7.18 15.00; O115 6.51 6.13 16.23; H118 5.89 5.02 16.93; O121 8.30 9.62 16.81; H124 6.95 6.66 16.90; Si127 7.47 9.81 18.14; C128 9.41 13.06 19.97; C129 8.70 12.22 18.91; C130 8.28 10.84 19.44; H131 10.31 12.56 20.33; H132 8.76 13.23 20.83; H133 9.70 14.03 19.57; H134 7.82 12.76 18.54; H135 9.36 12.10 18.04; H136 7.61 10.94 20.30; H137 9.16 10.29 19.79; Cl138 5.25 3.91 17.58; Cl139 6.96 7.95 18.92; Cl140 5.61 10.72 17.72", "the path's end": "Hf92 7.77 5.35 14.47; Hf97 8.29 9.34 14.79; Hf101 5.16 10.58 14.88; Hf102 4.49 3.22 14.86; Hf107 11.28 10.84 15.06; Hf108 4.98 7.18 15.01; O115 6.56 6.18 16.19; H118 5.83 4.88 17.06; O121 8.28 9.59 16.81; H124 7.02 6.72 16.85; Si127 7.47 9.81 18.15; C128 9.38 13.10 19.92; C129 8.62 12.27 18.90; C130 8.29 10.86 19.42; H131 10.33 12.63 20.18; H132 8.81 13.21 20.85; H133 9.59 14.10 19.54; H134 7.69 12.78 18.62; H135 9.20 12.20 17.98; H136 7.65 10.91 20.31; H137 9.20 10.34 19.72; Cl138 5.22 3.85 17.67; Cl139 6.96 7.96 18.95; Cl140 5.60 10.71 17.72"}, "run_times": ["search for the step's paths with the learned potential PET-MAD and D3(BJ) (140 atoms): 13,768 s on 16 vCPUs (AMD EPYC).", "first guesses at the step's saddles with the learned potential PET-MAD and D3(BJ) (140 atoms): 608 s on 16 vCPUs (AMD EPYC).", "searches for saddles and their ends with a learned potential, and not DFT, 3 runs (140 atoms): 40 to 525 s each on one shared H100.", "turning groups about their bonds, with no energies: 3 s on 4 vCPUs (AMD EPYC).", "relaxations with a learned potential, and not DFT, 2 runs (138 to 140 atoms): 21 to 55 s each on one shared H100.", "checks of the proposed structures with the learned potential PET-MAD and D3(BJ), 2 runs (140 atoms): 52 to 395 s each on 8 vCPUs (AMD EPYC).", "r²SCAN+rVV10 relaxation in our DFT code, with the learned potential PET-MAD choosing the steps, 11 runs (126 to 140 atoms): 46 to 265 s each on 16 vCPUs (AMD EPYC).", "r²SCAN+rVV10 single point in our DFT code, with a search for lower electronic states, 24 runs (126 to 140 atoms): 105 to 409 s each on 16 vCPUs (AMD EPYC, Intel Xeon).", "r²SCAN+rVV10 relaxation of a molecule in our DFT code, with the learned potential PET-MAD choosing the steps, 3 runs (2 to 14 atoms): 15 to 46 s each on 8 vCPUs (AMD EPYC, Intel Xeon).", "r²SCAN+rVV10 single point of a molecule in our DFT code, with a search for lower electronic states, 3 runs (2 to 14 atoms): 15 to 44 s each on 8 vCPUs (AMD EPYC, Intel Xeon).", "r²SCAN+rVV10 search for saddles and their ends in our DFT code, with the learned potential PET-MAD choosing the steps, 3 runs (140 atoms): 1,237 to 4,829 s each on 16 vCPUs (AMD EPYC, Intel Xeon).", "search for the lowest product with the learned potential PET-MAD and D3(BJ) (140 atoms): 521 s on 16 vCPUs (Intel Xeon).", "rev-vdW-DF2 single point in our DFT code, with a search for lower electronic states, 2 runs (126 to 138 atoms): 72 to 139 s each on 16 vCPUs (AMD EPYC).", "RPBE single point in our DFT code, with a search for lower electronic states, 2 runs (126 to 138 atoms): 60 to 104 s each on 16 vCPUs (AMD EPYC).", "HSE06-D3(BJ) single point in our DFT code, with a search for lower electronic states, 2 runs (126 to 138 atoms): 18 to 22 s each on one H200.", "ωB97M-V single point in our DFT code, with a search for lower electronic states, 2 runs (126 to 138 atoms): 56 to 70 s each on one H200.", "rev-vdW-DF2 single point of a molecule in our DFT code, with a search for lower electronic states, 3 runs (2 to 14 atoms): 13 to 29 s each on 8 vCPUs (AMD EPYC, Intel Xeon).", "RPBE single point of a molecule in our DFT code, with a search for lower electronic states, 3 runs (2 to 14 atoms): 8 to 24 s each on 8 vCPUs (AMD EPYC, Intel Xeon).", "HSE06-D3(BJ) single point of a molecule in our DFT code, with a search for lower electronic states, 3 runs (2 to 14 atoms): 22 to 66 s each on 8 vCPUs (AMD EPYC).", "ωB97M-V single point of a molecule in our DFT code, with a search for lower electronic states, 3 runs (2 to 14 atoms): 37 to 222 s each on 8 vCPUs (AMD EPYC, Intel Xeon).", "rev-vdW-DF2 single points on 8 structures in our DFT code, with a search for lower electronic states (140 atoms): 898 s on 16 vCPUs (Intel Xeon).", "RPBE single points on 8 structures in our DFT code, with a search for lower electronic states (140 atoms): 1,183 s on 16 vCPUs (AMD EPYC 9755).", "HSE06-D3(BJ) single points on 8 structures in our DFT code, with a search for lower electronic states (140 atoms): 5,436 s on 16 vCPUs (AMD EPYC).", "ωB97M-V single points on 8 structures in our DFT code, with a search for lower electronic states (140 atoms): 22,617 s on 16 vCPUs (AMD EPYC).", "r²SCAN+rVV10 force constants by finite differences in our DFT code, 16 runs (126 to 140 atoms): 236 to 2,433 s each on 16 vCPUs (AMD EPYC, Intel Xeon).", "r²SCAN+rVV10 force constants by finite differences in our DFT code, 4 runs (2 to 14 atoms): 27 to 467 s each on 8 vCPUs (AMD EPYC).", "rev-vdW-DF2 single points on 6 structures in our DFT code, with a search for lower electronic states (140 atoms): 1,008 s on 16 vCPUs (Intel Xeon).", "RPBE single points on 6 structures in our DFT code, with a search for lower electronic states (140 atoms): 488 s on 16 vCPUs (AMD EPYC).", "HSE06-D3(BJ) single points on 6 structures in our DFT code, with a search for lower electronic states (140 atoms): 140 s on one H100.", "ωB97M-V single points on 6 structures in our DFT code, with a search for lower electronic states (140 atoms): 398 s on one H100."]}